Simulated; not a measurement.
{"property": "charge levels of a point defect", "host": "θ-Al₂O₃", "formula": "Al2O3", "space_group": "C2/m", "defect": "a vacancy of Al", "symbol": "v_Al", "method": "The defects' values and the gaps are calculated by DFT, and not measured. The main ones are the hybrid HSE06's, with PBE0's and r²SCAN's beside them where those were obtained. The program is the DFT code, a plane-wave PAW code, at 420 eV, with one mean-value k-point in each supercell. In every functional the cell is held at r²SCAN's lattice, and the host's sites and the distances between them are r²SCAN's. At each charge r²SCAN relaxed many starts in the small cell (sites, bonds made or broken, spins and random moves), and the best of those in the main cell. HSE06 then relaxed the best few at the charges that might be stable, with further starts where a carrier might settle on one atom. PBE0, whose gap is wider, relaxed HSE06's lowest states again. Charged cells have Kumagai and Oba's correction (Phys. Rev. B 89, 195205), by our own code, with the static permittivity. Band edges are the perfect crystal's in the same functional, a hybrid's from a coarse mesh plus r²SCAN's change to a fine one, and they aren't shifted to the measured gap. As a check of the size, r²SCAN's lowest structures were relaxed again in the large cell. There is no spin–orbit coupling, dispersion term or vibrational energy. Each run's spin is collinear and fixed. Open shells with no net spin were tried only on dangling bonds in a covalent crystal, or where some moments had turned over by themselves. Holes on separate anions were mostly tried only with parallel spins, so their net spin is undecided.", "known_error": "Against 60 measured levels of pairs, most of them in Si and none a deep one in an oxide, this method's HSE06 missed by 0.09 eV on average and by at most 0.42, so close levels or spins may be in the wrong order, and 14 of the 60 came out metastable or at or beyond a band's edge. Against 18 measured binding energies HSE06 missed by 0.21 eV on average and by at most 0.74, nearly always binding too strongly. Other functionals' values weren't checked against measurements. Levels in wide-gap oxides and nitrides are probably less sure, since they move with the share of exact exchange. The large cell moved about 95% of r²SCAN's levels and bindings by 0.09 eV or less, though it tends to move a layered host's further. Searching 61 defects again, with three times the random moves, found a lower state in HSE06 for 5 of them, by 0.2 to 0.5 eV, and at 7 of 183 stable charges.", "definitions": "Each charge has the lowest sites, shape and spin that were found for it, so a level may join states on unlike sites. Levels are thermodynamic. Stable charges, structures and unlabelled values are HSE06's. A level at or just beyond an edge is of a localised state, and may lie inside the real gap, above all where HSE06's is too narrow. Another functional's values are for the same charges, from its own valence band, and may lie outside its own gap. They're left out where no such state was obtained in it, or its lowest isn't counted. A state isn't counted if a carrier has over 30% of its weight spread on the far half of the atoms, so shallow, hydrogen-like levels are missing, and such a donor or acceptor shows as charged across the gap. Nor is one in which the host breaks down at an extreme charge, by joining its anions with more holes than the parts bring or by further atoms leaving their sites, though most that have a milder charge's shape do count, as do most pairs with v_O at +2. Such states weren't searched in full. A state's energy is its cell's less the perfect cell's, with its electrons exchanged at the valence band's top and no reservoir for its atoms. Its nearest atoms are in Å from its middle. An atom's moment is the spin in its share of the cell, which can be a neighbour's dangling bond's. A small v is a vacancy.", "notes_with_values_in_HSE06_unless_they_name_another_method": ["Some of these results are doubtful; see the notes after them."], "band_gap_eV": {"HSE06": 6.57, "PBE0": 7.32, "r2SCAN": 5.55}, "stable_charges_in_HSE06": [2, 1, 0, -1, -2, -3], "charge_transition_levels": [{"transition": "(+2/+1)", "above_valence_band_eV": {"HSE06": 0.08, "PBE0": 0.46}, "below_conduction_band_in_HSE06_eV": 6.49}, {"transition": "(+1/0)", "above_valence_band_eV": {"HSE06": 0.86, "PBE0": 1.25}, "below_conduction_band_in_HSE06_eV": 5.71}, {"transition": "(0/-1)", "above_valence_band_eV": {"HSE06": 1.17, "PBE0": 1.55, "r2SCAN": 0.45, "r2SCAN_in_the_large_cell": 0.44}, "below_conduction_band_in_HSE06_eV": 5.4}, {"transition": "(-1/-2)", "above_valence_band_eV": {"HSE06": 1.88, "PBE0": 2.29, "r2SCAN": 1.16, "r2SCAN_in_the_large_cell": 1.11}, "below_conduction_band_in_HSE06_eV": 4.69}, {"transition": "(-2/-3)", "above_valence_band_eV": {"HSE06": 2.4, "PBE0": 2.8, "r2SCAN": 1.58, "r2SCAN_in_the_large_cell": 1.7}, "below_conduction_band_in_HSE06_eV": 4.16}], "states": [{"method": "HSE06", "charge": 2, "stable_for_fermi_levels_eV": [0.0, 0.08], "net_spin_μB": 3, "structure": "One Al lies between the sites, with 6 O at 1.78 to 2.10 Å. A 4-fold site of Al is empty, 1.71 Å from the Al. A 4-fold site of Al is empty, 1.78 Å from the Al. The two empty sites are 3.49 Å apart. Of the host's other atoms, these have drawn together: O–O from 2.81 to 1.31 Å. Of the host's other atoms, these have drawn apart: Al–O from 1.87 to 2.86 Å and O–Al from 1.87 to 2.72 Å. Its largest moments, in μB, are 0.91 on O, 0.63 on O, 0.50 on O, 0.45 on O and 0.32 on O.", "energy_eV": {"HSE06": 549.039}, "of_which_Kumagai_Oba_correction_eV": 0.492, "nearest_atoms": ["Al -0.03 0.00 0.04", "O -0.68 0.49 -2.74", "O -0.24 1.16 -1.70", "O -0.32 1.45 1.02", "O 1.09 -0.03 3.35", "O 0.28 -1.46 -1.09", "O -0.28 -1.46 1.12", "O 1.86 0.09 0.10", "O -1.94 -0.03 -0.21"], "next_state_found": {"method": "HSE06", "higher_by_eV": {"HSE06": 0.0}, "net_spin_μB": 1, "structure": "One Al lies between the sites, with 6 O at 1.78 to 2.10 Å. A 4-fold site of Al is empty, 1.71 Å from the Al. A 4-fold site of Al is empty, 1.78 Å from the Al. The two empty sites are 3.49 Å apart. Of the host's other atoms, these have drawn together: O–O from 2.81 to 1.31 Å. Of the host's other atoms, these have drawn apart: Al–O from 1.87 to 2.85 Å and O–Al from 1.87 to 2.73 Å. Its largest moments, in μB, are 0.91 on O, 0.61 on O, -0.51 on O, -0.45 on O and 0.32 on O. With opposed moments it may be a broken-symmetry stand-in, in which case the true spin state and the gaps to other spins may differ."}}, {"method": "HSE06", "charge": 1, "stable_for_fermi_levels_eV": [0.08, 0.86], "net_spin_μB": 2, "structure": "One Al lies between the sites, with 6 O at 1.79 to 2.27 Å. A 4-fold site of Al is empty, 1.67 Å from the Al. A 4-fold site of Al is empty, 1.83 Å from the Al. The two empty sites are 3.49 Å apart. Of the host's other atoms, these have drawn together: O–O from 2.81 to 1.30 Å. Of the host's other atoms, these have drawn apart: Al–O from 1.87 to 2.81 Å and O–Al from 1.87 to 2.79 Å. Its largest moments, in μB, are 0.90 on O, 0.58 on O and 0.36 on O.", "energy_eV": {"HSE06": 549.122}, "of_which_Kumagai_Oba_correction_eV": 0.053, "nearest_atoms": ["Al -0.02 -0.10 0.06", "O -0.29 1.19 -1.79", "O -0.74 0.56 -2.84", "O -0.34 -1.36 1.29", "O 0.33 -1.35 -1.24", "O -0.30 1.47 0.96", "O 1.13 0.02 3.36", "O 1.89 0.13 0.10", "O -1.95 0.00 -0.21"], "next_state_found": {"method": "HSE06", "higher_by_eV": {"HSE06": 0.42}, "net_spin_μB": 4, "structure": "One Al lies between the sites, with 6 O at 1.85 to 1.93 Å. A 4-fold site of Al is empty, 1.74 Å from the Al. A 4-fold site of Al is empty, 1.74 Å from the Al. The two empty sites are 3.49 Å apart. Its largest moments, in μB, are 0.91 on O, 0.91 on O, 0.48 on O, 0.48 on O, 0.48 on O and 0.47 on O."}}, {"method": "HSE06", "charge": 0, "stable_for_fermi_levels_eV": [0.86, 1.17], "net_spin_μB": 3, "structure": "One Al lies between the sites, with 6 O at 1.82 to 1.95 Å. A 4-fold site of Al is empty, 1.75 Å from the Al. A 4-fold site of Al is empty, 1.75 Å from the Al. The two empty sites are 3.49 Å apart. Its largest moments, in μB, are 0.90 on O, 0.90 on O, 0.49 on O and 0.48 on O.", "energy_eV": {"HSE06": 549.979}, "of_which_Kumagai_Oba_correction_eV": 0, "nearest_atoms": ["Al 0.00 -0.08 0.00", "O -0.34 -1.35 1.26", "O 0.34 -1.35 -1.26", "O -0.28 1.47 1.08", "O 0.28 1.47 -1.08", "O -1.12 0.05 -3.41", "O 1.12 0.03 3.40", "O -1.93 0.04 -0.21", "O 1.94 0.04 0.21"], "next_state_found": {"method": "HSE06", "higher_by_eV": {"HSE06": 0.0}, "net_spin_μB": 1, "structure": "One Al lies between the sites, with 6 O at 1.82 to 1.95 Å. A 4-fold site of Al is empty, 1.75 Å from the Al. A 4-fold site of Al is empty, 1.75 Å from the Al. The two empty sites are 3.49 Å apart. Its largest moments, in μB, are 0.90 on O, 0.90 on O, -0.48 on O and -0.48 on O. With opposed moments it may be a broken-symmetry stand-in, in which case the true spin state and the gaps to other spins may differ."}}, {"method": "HSE06", "charge": -1, "stable_for_fermi_levels_eV": [1.17, 1.88], "net_spin_μB": 2, "structure": "One Al lies between the sites, with 6 O at 1.89 to 1.96 Å. A 4-fold site of Al is empty, 1.74 Å from the Al. A 4-fold site of Al is empty, 1.74 Å from the Al. The two empty sites are 3.49 Å apart. Its largest moments, in μB, are 0.90 on O and 0.90 on O.", "energy_eV": {"HSE06": 551.145}, "of_which_Kumagai_Oba_correction_eV": 0.343, "nearest_atoms": ["Al 0.00 0.00 0.00", "O 0.34 -1.38 -1.25", "O -0.34 1.38 1.25", "O -0.34 -1.38 1.25", "O 0.34 1.38 -1.25", "O -1.15 0.01 -3.42", "O 1.15 -0.01 3.42", "O -1.95 0.00 -0.21", "O 1.95 0.00 0.21"], "next_state_found": {"method": "HSE06", "higher_by_eV": {"HSE06": 0.04}, "net_spin_μB": 2, "structure": "One Al lies between the sites, with 6 O at 1.83 to 1.98 Å. One Al lies between the sites, with 6 O at 1.83 to 1.98 Å. One Al lies between the sites, with 6 O at 1.80 to 1.95 Å. A 4-fold site of Al is empty, 1.63 Å from the Al and 4.34 Å from the Al. A 4-fold site of Al is empty, 1.63 Å from the Al and 4.34 Å from the Al. A 4-fold site of Al is empty, 1.86 Å from the Al, 4.44 Å from the Al and 1.75 Å from the Al. A 4-fold site of Al is empty, 4.44 Å from the Al, 1.86 Å from the Al and 1.75 Å from the Al. Its largest moments, in μB, are 0.90 on O and 0.90 on O."}}, {"method": "HSE06", "charge": -2, "stable_for_fermi_levels_eV": [1.88, 2.4], "net_spin_μB": 1, "structure": "One Al lies between the sites, with 6 O at 1.84 to 1.96 Å. One Al lies between the sites, with 6 O at 1.80 to 2.08 Å. A 4-fold site of Al is empty, 1.68 Å from the Al and 4.51 Å from the Al. A 4-fold site of Al is empty, 1.80 Å from the Al and 1.93 Å from the Al. A 4-fold site of Al is empty, 4.39 Å from the Al and 1.57 Å from the Al. Those two atoms are 3.05 Å apart. Its largest moments, in μB, are 0.90 on O.", "energy_eV": {"HSE06": 553.028}, "of_which_Kumagai_Oba_correction_eV": 1.017, "nearest_atoms": ["Al 0.54 0.01 -1.40", "Al -0.21 -0.01 1.56", "O 0.22 -1.31 0.00", "O 0.22 1.31 0.00", "O -1.85 0.00 0.81", "O 0.89 -1.39 -2.54", "O 0.88 1.42 -2.54", "O -0.40 1.43 2.70", "O -0.40 -1.44 2.70", "O 1.56 -0.01 2.08", "O -1.37 0.00 -1.61", "O -0.58 0.01 -4.76", "O 2.49 0.01 -1.12", "O -2.86 -0.01 3.90"], "next_state_found": {"method": "HSE06", "higher_by_eV": {"HSE06": 0.35}, "net_spin_μB": 1, "structure": "One Al lies between the sites, with 6 O at 1.82 to 2.00 Å. One Al lies between the sites, with 6 O at 1.83 to 1.98 Å. One Al lies between the sites, with 6 O at 1.80 to 1.95 Å. A 4-fold site of Al is empty, 1.64 Å from the Al and 4.34 Å from the Al. A 4-fold site of Al is empty, 1.61 Å from the Al and 4.33 Å from the Al. A 4-fold site of Al is empty, 1.87 Å from the Al, 4.44 Å from the Al and 1.75 Å from the Al. A 4-fold site of Al is empty, 4.45 Å from the Al, 1.85 Å from the Al and 1.75 Å from the Al. Its largest moments, in μB, are 0.90 on O."}}, {"method": "HSE06", "charge": -3, "stable_for_fermi_levels_eV": [2.4, 6.57], "net_spin_μB": 0, "structure": "One Al lies between the sites, with 6 O at 1.83 to 1.98 Å. One Al lies between the sites, with 6 O at 1.81 to 2.07 Å. A 4-fold site of Al is empty, 1.67 Å from the Al and 4.51 Å from the Al. A 4-fold site of Al is empty, 1.82 Å from the Al and 1.93 Å from the Al. A 4-fold site of Al is empty, 4.40 Å from the Al and 1.57 Å from the Al. Those two atoms are 3.06 Å apart.", "energy_eV": {"HSE06": 555.433}, "of_which_Kumagai_Oba_correction_eV": 1.821, "nearest_atoms": ["Al 0.54 0.01 -1.40", "Al -0.20 -0.01 1.56", "O 0.22 1.30 0.01", "O 0.22 -1.31 0.02", "O -1.85 0.00 0.82", "O -0.40 1.43 2.70", "O 0.90 -1.41 -2.50", "O -0.40 -1.45 2.70", "O 0.90 1.44 -2.50", "O 1.56 -0.01 2.09", "O -1.37 0.00 -1.60", "O 2.50 0.01 -1.12", "O -0.64 0.00 -4.78", "O -2.87 0.00 3.90"], "next_state_found": {"method": "HSE06", "higher_by_eV": {"HSE06": 0.22}, "net_spin_μB": 0, "structure": "One Al lies between the sites, with 6 O at 1.86 to 1.94 Å. A 4-fold site of Al is empty, 1.75 Å from the Al. A 4-fold site of Al is empty, 1.75 Å from the Al. The two empty sites are 3.49 Å apart."}}], "search": {"charges_tried": [-5, -4, -3, -2, -1, 0, 1, 2], "r2SCAN_relaxations_in_the_small_cell": 599, "r2SCAN_relaxations_in_the_main_cell": 46, "HSE06_relaxations": 37}, "host_crystal": {"lattice": "relaxed in r²SCAN", "primitive_cell_Å": ["0.0000 2.9092 0.0000", "-1.3529 0.0000 5.4543", "5.9033 -1.4546 -0.0127"], "atoms_Å": ["Al 0.6674 0.0000 1.6106", "Al 3.8830 1.4546 3.8310", "Al 3.7904 0.0000 0.9883", "Al 0.7599 1.4546 4.4533", "O 1.0732 0.0000 3.3170", "O 3.4771 1.4546 2.1246", "O 1.9574 0.0000 0.3608", "O 2.5929 1.4546 5.0808", "O 4.8216 0.0000 4.1177", "O -0.2713 1.4546 1.3239"], "static_permittivity_in_r2SCAN_xx_yy_zz": [8.1, 8.5, 8.4], "supercells": {"small": {"atoms": 100, "nearest_image_Å": 10.2}, "main": {"atoms": 190, "nearest_image_Å": 12.9, "matrix": [[4, -1, 0], [1, -1, -2], [3, 2, 1]], "k_point": [0.188, 0.353, 0.25]}, "large": {"atoms": 380, "nearest_image_Å": 16.2}}}, "notes_on_the_results": {"notes_with_values_in_HSE06_unless_they_name_another_method": ["v_Al(+2) is metastable: in r²SCAN the same atoms are 0.39 eV lower as another defect, which isn't counted and wasn't itself searched. There: One O lies 0.40 Å from a 4-fold site of Al, with 2 O at 1.38 to 1.43 Å. A 3-fold site of O is empty, 1.81 Å from the O. Of the host's other atoms, these have drawn together: Al–O from 3.21 to 2.02 Å. Its largest moments, in μB, are 0.37 on O, 0.29 on O and 0.16 on O.", "v_Al(+2) has another spin within 0.1 eV, so its spin is undecided.", "v_Al(+2) has more bonds between the host's anions than at -3, so its further holes may be held by the rearranged host as much as by the defect.", "v_Al(+1) has more bonds between the host's anions than at -3, so its further holes may be held by the rearranged host as much as by the defect.", "v_Al(0) has another spin within 0.1 eV, so its spin is undecided.", "v_Al(-3) fits a point charge poorly, so its correction may be off by 0.2 eV, by a rough estimate.", "v_Al(+2) has a state in which atoms of the host have joined or left their sites to take the further holes, which isn't counted. It would lie under the less positive charges for a Fermi level below 0.49 eV. The state that is given lies 0.40 eV above it."]}, "run_times": ["search of many r²SCAN relaxations, four at a time, in the small cell, 8 runs (99 atoms): 581 to 2,860 s each on 16 vCPUs (AMD EPYC).", "r²SCAN relaxation, in the main cell, 47 runs: 33 to 339 s each on 8 vCPUs (AMD EPYC).", "HSE06 band edges, in the primitive cell (10 atoms): 11 s on 32 vCPUs (AMD EPYC).", "r²SCAN band edges, in the primitive cell, 2 runs (10 atoms): 6 to 38 s each on 32 vCPUs (AMD EPYC).", "HSE06 relaxation, in the main cell, 38 runs: 5 to 21 s each on one H100.", "r²SCAN relaxation, in the large cell, 7 runs: 4 to 11 s each on one H100.", "PBE0 relaxation, in the main cell, 7 runs: 5 to 9 s each on one H100.", "PBE0 band edges, in the primitive cell (10 atoms): 12 s on 32 vCPUs (AMD EPYC)."]}